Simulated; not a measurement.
{"formula": "Na2CuP2O7", "space_group": "C2/c", "property": "Raman spectrum", "method": {"name": "harmonic modes at Γ, from force constants by displacements in r²SCAN, and Raman tensors by perturbation theory in PBEsol, with Placzek's formula for a powder's areas at 532 nm and 300 K, off resonance", "program": "The DFT code, with our own scripts for the modes, their symmetries and their areas", "known_error": "In our tests on 11 magnets with a gap, ten of them with a U, half of 62 measured Raman lines were met within 1.2%, and nine in ten within 3.8%."}, "notes": ["Strongest means of largest area. Widths aren't calculated, and a narrow line may stand taller.", "At third order the DFT code takes a magnet only in a GGA without a U, whose gap is usually far too narrow, and the response may then be several times too large. So the lines' areas, the permittivity and any longitudinal frequency are unsettled, and nothing that rests on them counts as a value.", "Only a few kinds of bond are examined in naming a mode's motion, so it may also stretch others.", "Scattering by magnons is left out.", "The remaining notes are on the crystal's structure and ground state.", "r²SCAN can choose the wrong magnetic order, or give one to a crystal that really has none."], "caution": "Some of these results are doubtful; see the notes after them.", "values": {"lines_allowed_by_symmetry": 33, "strongest_line_cm-1": null, "strongest_line_percent_of_area": null, "strongest_line_efficiency_1e-9_per_cm_per_sr": null, "total_efficiency_1e-9_per_cm_per_sr": null, "lines": [{"frequency_cm-1": 101, "symmetry": "Bg", "area_percent_of_strongest": null, "kinetic_energy_and_motion": "O 88%; turns P₂O₇ groups"}, {"frequency_cm-1": 101, "symmetry": "Ag", "area_percent_of_strongest": null, "kinetic_energy_and_motion": "O 67%, Na 19%"}, {"frequency_cm-1": 108, "symmetry": "Bg", "area_percent_of_strongest": null, "kinetic_energy_and_motion": "O 52%, P 31%, Na 18%"}, {"frequency_cm-1": 142, "symmetry": "Bg", "area_percent_of_strongest": null, "kinetic_energy_and_motion": "Na 50%, O 37%"}, {"frequency_cm-1": 147, "symmetry": "Ag", "area_percent_of_strongest": null, "kinetic_energy_and_motion": "Na 63%, O 30%"}, {"frequency_cm-1": 163, "symmetry": "Ag", "area_percent_of_strongest": null, "kinetic_energy_and_motion": "Na 91%"}, {"frequency_cm-1": 171, "symmetry": "Ag", "area_percent_of_strongest": null, "kinetic_energy_and_motion": "O 45%, Na 40%"}, {"frequency_cm-1": 187, "symmetry": "Bg", "area_percent_of_strongest": null, "kinetic_energy_and_motion": "O 43%, Na 38%, P 19%"}, {"frequency_cm-1": 206, "symmetry": "Bg", "area_percent_of_strongest": null, "kinetic_energy_and_motion": "O 45%, Na 39%, P 15%"}, {"frequency_cm-1": 230, "symmetry": "Ag", "area_percent_of_strongest": null, "kinetic_energy_and_motion": "O 63%, Na 20%, P 17%"}, {"frequency_cm-1": 239, "symmetry": "Ag", "area_percent_of_strongest": null, "kinetic_energy_and_motion": "Na 57%, O 35%"}, {"frequency_cm-1": 244, "symmetry": "Bg", "area_percent_of_strongest": null, "kinetic_energy_and_motion": "Na 69%, O 30%"}, {"frequency_cm-1": 261, "symmetry": "Bg", "area_percent_of_strongest": null, "kinetic_energy_and_motion": "Na 70%, O 23%"}, {"frequency_cm-1": 288, "symmetry": "Bg", "area_percent_of_strongest": null, "kinetic_energy_and_motion": "O 87%; bends P₂O₇ groups"}, {"frequency_cm-1": 303, "symmetry": "Ag", "area_percent_of_strongest": null, "kinetic_energy_and_motion": "O 92%; bends P₂O₇ groups"}, {"frequency_cm-1": 334, "symmetry": "Bg", "area_percent_of_strongest": null, "kinetic_energy_and_motion": "O 91%; bends P₂O₇ groups"}, {"frequency_cm-1": 345, "symmetry": "Ag", "area_percent_of_strongest": null, "kinetic_energy_and_motion": "O 90%; bends P₂O₇ groups"}, {"frequency_cm-1": 386, "symmetry": "Ag", "area_percent_of_strongest": null, "kinetic_energy_and_motion": "O 71%, P 28%; bends P₂O₇ groups"}, {"frequency_cm-1": 458, "symmetry": "Ag", "area_percent_of_strongest": null, "kinetic_energy_and_motion": "O 87%; bends P₂O₇ groups"}, {"frequency_cm-1": 469, "symmetry": "Bg", "area_percent_of_strongest": null, "kinetic_energy_and_motion": "O 76%, P 24%; bends P₂O₇ groups"}, {"frequency_cm-1": 524, "symmetry": "Bg", "area_percent_of_strongest": null, "kinetic_energy_and_motion": "O 87%; bends P₂O₇ groups"}, {"frequency_cm-1": 532, "symmetry": "Ag", "area_percent_of_strongest": null, "kinetic_energy_and_motion": "O 75%, P 24%; bends P₂O₇ groups"}, {"frequency_cm-1": 559, "symmetry": "Bg", "area_percent_of_strongest": null, "kinetic_energy_and_motion": "O 73%, P 27%; bends P₂O₇ groups"}, {"frequency_cm-1": 598, "symmetry": "Bg", "area_percent_of_strongest": null, "kinetic_energy_and_motion": "O 76%, P 24%; bends P₂O₇ groups"}, {"frequency_cm-1": 639, "symmetry": "Ag", "area_percent_of_strongest": null, "kinetic_energy_and_motion": "O 87%; bends P₂O₇ groups"}, {"frequency_cm-1": 771, "symmetry": "Ag", "area_percent_of_strongest": null, "kinetic_energy_and_motion": "O 56%, P 44%; stretches P–O symmetrically"}, {"frequency_cm-1": 889, "symmetry": "Bg", "area_percent_of_strongest": null, "kinetic_energy_and_motion": "O 77%, P 23%; stretches P–O antisymmetrically"}, {"frequency_cm-1": 970, "symmetry": "Bg", "area_percent_of_strongest": null, "kinetic_energy_and_motion": "O 98%; stretches P–O"}, {"frequency_cm-1": 1011, "symmetry": "Ag", "area_percent_of_strongest": null, "kinetic_energy_and_motion": "O 64%, P 36%; stretches P–O antisymmetrically"}, {"frequency_cm-1": 1046, "symmetry": "Ag", "area_percent_of_strongest": null, "kinetic_energy_and_motion": "O 75%, P 25%; stretches P–O"}, {"frequency_cm-1": 1132, "symmetry": "Bg", "area_percent_of_strongest": null, "kinetic_energy_and_motion": "O 60%, P 40%; stretches P–O antisymmetrically"}, {"frequency_cm-1": 1183, "symmetry": "Bg", "area_percent_of_strongest": null, "kinetic_energy_and_motion": "O 58%, P 42%; stretches P–O antisymmetrically"}, {"frequency_cm-1": 1199, "symmetry": "Ag", "area_percent_of_strongest": null, "kinetic_energy_and_motion": "O 57%, P 43%; stretches P–O antisymmetrically"}], "optical_modes_by_where_symmetry_allows_them": {"Raman": "16Ag + 17Bg", "infrared": "18Au + 18Bu"}, "mean_electronic_permittivity_in_PBEsol": null}, "structure": {"cell": {"a": 14.594, "b": 5.749, "c": 7.984, "beta": 114.61}, "sites": [["Na", "8f", 0.2289, 0.1397, 0.2984], ["Cu", "4a", 0, 0, 0], ["P", "8f", 0.1052, 0.342, 0.8443], ["O", "4e", 0, 0.5179, 0.25], ["O", "8f", 0.1015, 0.2159, 0.0101], ["O", "8f", 0.1086, 0.1687, 0.6996], ["O", "8f", 0.1892, 0.4848, 0.3985]], "relaxed_in": "r²SCAN", "starting_structure": "a measured one from the Crystallography Open Database"}, "ground_state": {"method": "r²SCAN", "program": "dft", "energy_above_hull_meV_per_atom": 0, "magnetic_order": "antiferromagnetic"}, "notes_on_the_results": {"notes": ["By the unsettled areas, the line of largest area, at 101 cm⁻¹ and of symmetry Ag, has an efficiency of 206 × 10⁻⁹ per cm and steradian, and 12% of the area of all the lines. Together, they have 1696 × 10⁻⁹ per cm and steradian.", "The line at 1199 cm⁻¹ is 93% as strong as the strongest, so a small error could make them change places.", "In the vibration at 101 cm⁻¹, with the largest move of an atom taken as 0.1 Å, the first-order changes of length include −0.01 to +0.02 Å for Na–O (2.30 to 2.61 Å long, and changing most at 2.32).", "For the three strongest lines by the unsettled areas, the sites with at least 15% of the kinetic energy are: O3 (36%), O2 (27%) and Na (19%) in the Ag line at 101 cm⁻¹; O4 (52%) and P (43%) in the Ag line at 1199 cm⁻¹; O2 (42%), P (28%) and O4 (20%) in the Ag line at 386 cm⁻¹. An element's sites are numbered in the structure's order.", "With a least direct gap of only 1.04 eV in PBEsol, the Raman strengths are rough, and in our test a gap of 1.2 eV gave ZnO the wrong strongest line. They grow fast as a gap narrows, so any error in the gap shows in them, and a laser of 2.33 eV that is near the real gap, or above it, gives other strengths, by resonance.", "A separate calculation of its harmonic spectrum, by frozen waves, found no imaginary mode at its own wavevectors.", "The remaining notes are on the crystal's structure and ground state.", "Without a U, the gap in r²SCAN of a compound with moments on an open d shell can be several times too narrow."]}, "run_times": {"this_property": ["r²SCAN finite-difference Γ-point phonons with their ground state (24 atoms, 50 k-points, spin-polarised): 14 min on 16 vCPUs (AMD EPYC).", "PBEsol single point, 3 runs (24 atoms, spin-polarised): from 7 s (36 k-points) to 36 s (135 k-points) on 16 vCPUs (Intel Xeon), summing to 55 s.", "PBEsol DFPT Raman tensors and χ⁽²⁾ with their ground state (24 atoms, 48 k-points, 4×4×4 k-mesh for the field's response in a reduced basis, spin-polarised): 26 min on 16 vCPUs (Intel Xeon).", "PBEsol single point with band energies, 3 runs (24 atoms, 135 k-points, spin-polarised): from 19 s (bands at 15 k-points) to 51 s (bands at 133 k-points) on 16 vCPUs (Intel Xeon), summing to 96 s.", "Together these used 11 vCPU-hours."]}}